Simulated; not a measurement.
{"formula": "Ag3Au", "space_group": "Pmmn", "property": "plasma frequency and Fermi velocity", "method": {"name": "r²SCAN", "program": "The DFT code and BoltzTraP2 26.3.1", "known_error": "In our tests on 28 metals, its plasma frequencies missed the measured ones by 13% in the median and were mostly too high, most of all in the magnets Fe and FeSn, at 1.7 and 2.6 times the measured."}, "notes": ["BoltzTraP2 interpolated the bands from 1680 irreducible k-points. The sums over the Fermi surface are at 300 K, without spin–orbit coupling. The plasma frequency is Drude's, unscreened. All electrons are taken to have one mean free path λ, which isn't calculated. Correlations that make electrons heavier are left out."], "values": {"plasma_frequency_eV": 7.97, "rms_fermi_velocity_1e5_m_per_s": 12.7, "resistivity_times_mean_free_path_1e-16_ohm_m2": 10.1, "lowest_plasma_frequency_eV": 7.94, "highest_plasma_frequency_eV": 8.02, "resistivity_times_mean_free_path_along_best_axis_1e-16_ohm_m2": 10.0, "resistivity_times_mean_free_path_along_worst_axis_1e-16_ohm_m2": 10.2}, "structure": {"origin_choice": 2, "cell": {"a": 4.774, "b": 5.811, "c": 5.013}, "sites": [["Ag", "2a", 0.25, 0.25, 0.1653], ["Ag", "4e", 0.25, 0.5003, 0.6681], ["Au", "2b", 0.25, 0.75, 0.1717]], "relaxed_in": "r²SCAN", "starting_structure": "a calculated one from the Open Quantum Materials Database"}, "ground_state": {"method": "r²SCAN", "program": "dft", "energy_above_hull_meV_per_atom": 8, "magnetic_order": "none"}, "notes_on_the_results": {"notes": ["The plasma frequency is 8.02 eV along a, 7.94 along c and 7.94 along b, with a root mean square of 7.97. On their own k-mesh, these sums have 0.26 states per eV and atom at the Fermi level.", "The resistivity times λ is 10.0 × 10⁻¹⁶ Ω m² along c, 10.1 along b and 10.2 along a, with a harmonic mean of 10.1.", "The remaining notes are on the crystal's structure and ground state.", "The crystal lies 8 meV per atom above another structure of this formula, one from the Materials Project in space group Pm-3m."]}, "run_times": {"this_property": ["r²SCAN single point with band energies (8 atoms, 300 k-points, bands at 100 k-points): 42 s on 4 vCPUs (Intel Xeon).", "r²SCAN single point with band energies, 7 runs (8 atoms, 300 k-points): from 6 s (bands at 250 k-points) to 20 s (bands at 320 k-points) on 16 vCPUs, summing to 92 s.", "BoltzTraP2, band interpolation and Boltzmann transport, 4 runs (8 atoms, 6 bands): from 12 s (100 irreducible k-points) to 31 s (1,680 irreducible k-points) on 4 vCPUs (AMD EPYC), summing to 68 s.", "Together these used 32 vCPU-minutes."]}}